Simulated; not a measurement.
{"property": "migration barrier of a dopant or an impurity", "host": "ZnSe", "host_structure": "zinc-blende", "guest": "Zr", "defect": "interstitial Zr", "charge": 2, "unpaired_electrons": 2, "choice_of_charge": "A rough first look in r²SCAN tried the charges +4, +3, +2, +1 and 0. This one was taken as the lowest of those over part of the gap. It needn't be the stable one at a given Fermi level.", "definition": "The highest point of the lowest path that was found on which the guest can travel without end in at least one direction, counted from the defect's lowest form (a form is a relaxed local minimum), at a fixed charge and spin. As for diffusion in equilibrium, the path needn't pass through that form, though a guest that starts there has to get out of it first. The guest may take a host atom's site while that atom stays beside it (within 3.3 Å for the lowest form, unless the path has a lower one, and about 4.7 Å on the way, or 0.3 Å more in the larger cell). It leaves out the energy to form the defect, and any trapping at others.", "method": "Plane-wave PAW DFT in our DFT code, on the host's r²SCAN lattice, with the supercell fixed and all atoms free. Forms were relaxed from many starts and joined by climbing-image elastic bands, in r²SCAN at 420 eV, in 64 sites with 2×2×2 k-points. The search then went on from its low forms and hops in 128 sites with one mean-value k-point. In all it took 134 relaxations and 76 bands in r²SCAN. r²SCAN's barrier is from single points on the deciding structures, at 520 eV with 2×2×2 k-points. HSE06's adds to each of those the change from r²SCAN to HSE06 in the 64-site cell, where both relaxed the forms and the bands. HSE06 had no search of its own. The number of unpaired electrons was held, and a path on which it changes could be lower. A charged cell has a uniform background, and no correction, which would nearly cancel in a barrier. There is no zero-point, thermal, spin–orbit or added dispersion term.", "known_errors": "Against measured barriers of interstitials, r²SCAN missed 13 in covalent semiconductors, mostly silicon, by 0.11 eV on average (at worst 0.75 too low); 5 of H, Li and He in TiO₂, SnO₂ and In₂O₃ by 0.42 eV on average (at worst 1.15 too low); and 10 loosely measured ones, most in nitrides, by 0.43 eV on average (at worst 1.15 too low). HSE06 did about as well. None was of a halogen or in HfO₂, ZrO₂ or Al₂O₃, and a measured barrier can include trapping or be along a harder direction. The search can miss a lower form or path. A second one, with other random starts and twice the effort, moved 3 of 97 barriers by over 0.1 eV. VASP, on the same structures, came within 0.02 eV of 18 r²SCAN barriers of closed-shell defects in hosts with a gap, on average, and 0.11 at worst.", "doubts": ["Some of these results are doubtful; see the notes after them."], "migration_barrier_eV": {"r2SCAN": 1.31, "HSE06": 1.47}, "r2SCAN_barrier_is_for_travel": "in all three dimensions", "directions": {"about": "These are r²SCAN's as relaxed, and those by extent count from form A. Directions and planes are in the conventional cell, and stand for their equivalents, which together may span more dimensions than one path does. All but the lowest had a lighter search, and so are upper bounds.", "r2SCAN_barriers_by_extent_of_travel_eV": {"in all three dimensions": 1.32}}, "path": {"about": "Structures and energies here are r²SCAN's as relaxed, before the final single points, and energies count from form A. A letter stands for all of a form's copies by symmetry, and a hop may be taken either way. Up to five of the lowest forms are listed, with those on the path. Other atoms than those named may lie well off their sites.", "forms": {"A": {"r2SCAN_energy_eV": 0.0, "is": "Zr between the sites. Nearest to the guest are 4 Zn at 2.73 to 2.85 Å and 6 Se at 2.80 to 2.88 Å."}, "B": {"r2SCAN_energy_eV": 0.62, "is": "Zr on a site of Zn, with a displaced Zn atom 2.8 Å from it. Nearest to the guest are 4 Se at 2.62 to 2.68 Å and 1 Zn at 2.82 Å."}, "C": {"r2SCAN_energy_eV": 0.77, "is": "Zr on a site of Zn, with a displaced Zn atom 2.9 Å from it. Nearest to the guest are 4 Se at 2.63 to 2.65 Å and 1 Zn at 2.88 Å."}, "D": {"r2SCAN_energy_eV": 0.84, "is": "Zr between the sites. Nearest to the guest are 4 Se at 2.60 to 2.67 Å, 2 Zn at 2.80 to 2.81 Å and 4 Zn at 3.13 to 3.23 Å."}}, "hops": [{"hop": 1, "between": ["A", "C"], "largest_moves": "Zn by 2.9 Å and Zr by 2.5 Å", "r2SCAN_energies_along_it_eV": [0.0, 0.06, 0.32, 0.88, 1.1, 1.32, 1.18, 1.07, 0.94, 0.83, 0.77], "is_the_highest": true, "its_moments_or_occupations_change_on_the_way": true}], "a_sequence_of_hops_that_repeats": [1, 1], "at_the_highest_saddle": "Nearest to the guest are 3 Se at 2.59 to 2.64 Å and 1 Zn at 2.73 Å."}, "other_spins_with_energies_over_this_lowest_form": [{"unpaired_electrons": 0, "is_a_closed_shell": true, "lowest_form_eV": {"r2SCAN": 0.13, "HSE06": 0.21}, "top_of_its_path_eV": {"r2SCAN": 0.74, "HSE06": 0.9}}], "r2SCAN_as_relaxed_by_sites_in_the_supercell_eV": {"64": 1.32, "128": 1.32, "64, for the larger cell's form and saddle": 1.32}, "structures": {"about": "The cells are the host's r²SCAN ones. The atoms are those within 4.5 Å of the guest, in Å from it, as r²SCAN relaxed them. The saddle needn't lie beside the lowest form.", "space_group": "F-43m (216)", "conventional_cell_ang": [[5.666, 0.0, 0.0], [0.0, 5.666, 0.0], [0.0, 0.0, 5.666]], "supercell_ang": [[0.0, 11.332, 11.332], [11.332, 0.0, 11.332], [11.332, 11.332, 0.0]], "lowest_form": ["Zr 0.00 0.00 0.00", "Zn -1.54 -1.60 1.60", "Zn 1.62 1.53 1.62", "Zn 1.62 -1.62 -1.53", "Se -0.03 0.03 -2.80", "Se -0.03 2.80 -0.03", "Se -2.81 0.04 -0.04", "Zn -1.66 1.64 -1.64", "Se 0.00 -2.88 -0.02", "Se 0.00 0.02 2.88", "Se 2.88 0.01 -0.01"], "highest_saddle": ["Zr 0.00 0.00 0.00", "Se 2.21 0.81 1.10", "Se -1.12 1.02 -2.15", "Se -0.89 -2.23 1.10", "Zn -0.18 -1.39 -2.34", "Zn 0.66 2.14 2.52", "Zn -2.47 2.28 -0.37", "Zn -2.26 -0.73 2.48", "Se 2.07 -2.13 -1.77", "Se -0.78 3.45 0.98", "Se -3.67 0.68 1.01", "Se -0.80 0.69 3.84", "Zn 0.67 2.29 -3.40", "Zn 3.53 2.20 -0.48", "Zn -2.26 -3.58 -0.44", "Zn -2.57 -0.72 -3.45", "Zn 3.51 -0.79 2.48", "Zn 0.65 -3.59 2.48", "Se 2.03 3.55 -1.84"]}, "notes_on_the_results": {"doubts": ["The search reached its limit of time before it had tried every likely hop, so a lower path is likelier than usual.", "If the spin changes on the way, to 0 unpaired electrons, the barrier in r²SCAN could be as low as 0.74 eV. The crossing between the spins wasn't calculated.", "If the spin changes on the way, to 0 unpaired electrons, the barrier in HSE06 could be as low as 0.90 eV. The crossing between the spins wasn't calculated."]}, "warnings_in_any_run_including_those_set_aside": {"cutoff_below_recommended": "The cutoff of 420 eV is below the recommended 500 eV.", "changed_orbitals": "An atom's p, d or f electrons moved to other orbitals or atoms between two SCF runs.", "neb_electronic_states": "The barrier may be based on energies from two different electronic states.", "neb_end_point": "The first end point has a residual force of 0.0597 eV/Å, so the barrier from this end point is underestimated.", "lost_moment": "An atom or the cell lost its initial magnetic moment."}, "run_times": ["a first look at one charge, with several r²SCAN relaxations side by side, in our DFT code (65 atoms): 1,509 s on 16 vCPUs (AMD EPYC).", "a stretch of the search, which is many r²SCAN relaxations and elastic bands, in our DFT code, 6 runs (65 to 129 atoms): 4,667 to 7,638 s each on 32 vCPUs (AMD EPYC, Intel Xeon).", "r²SCAN single point, in our DFT code, 6 runs (65 atoms): 28 to 196 s each on 16 vCPUs (AMD EPYC).", "a stretch of the search, which is many r²SCAN relaxations and elastic bands, in our DFT code, 5 runs (65 to 129 atoms): 2,162 to 6,200 s each on 16 vCPUs (AMD EPYC).", "r²SCAN single point, at the higher cutoff and on the finer mesh, in our DFT code, 6 runs (129 atoms): 190 to 619 s each on 16 vCPUs (AMD EPYC).", "relaxations in r²SCAN and then in HSE06, in our DFT code, 4 runs (65 atoms): 222 to 1,008 s each on 16 vCPUs (AMD EPYC).", "elastic bands in r²SCAN and then in HSE06, with their ends' relaxations, in our DFT code, 2 runs (65 atoms): 3,015 to 5,319 s each on 32 vCPUs (Intel Xeon).", "HSE06 single point, in our DFT code, 2 runs (65 atoms): 264 to 910 s each on 16 vCPUs (AMD EPYC).", "elastic bands in r²SCAN and then in HSE06, with their ends' relaxations, in our DFT code (65 atoms): 2,326 s on 16 vCPUs (AMD EPYC).", "r²SCAN single points that test a closed shell against spin-polarised states, in our DFT code (129 atoms): 666 s on 16 vCPUs (AMD EPYC).", "r²SCAN and HSE06 single points that test a closed shell against spin-polarised states, in our DFT code, 2 runs (65 atoms): 1,691 to 2,266 s each on 16 vCPUs (AMD EPYC)."]}